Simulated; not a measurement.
{"formula": "CaHf(BO3)2", "space_group": "R-3", "property": "phonon spectrum", "method": {"name": "harmonic phonons by finite displacements in r²SCAN", "program": "The DFT code for the forces and phonopy 4.13 for the interpolation, with our own scripts for the force constants and sums", "known_error": "In our tests of r²SCAN on insulators without moments, the highest optical frequency at Γ, without any longitudinal shift, was typically 1.3% from the measured one (91 crystals) and the entropy at 298 K 1.2% (62), with nine in ten within about 6 and 4%, but one soft polar mode was 30% too low."}, "notes": ["The force constants are from frozen waves at 8 distinct wavevectors, on a superlattice that is at least 15 Å across.", "The LO–TO splitting is from Born charges and ε∞ found by perturbation theory with r²SCAN.", "The optical frequencies at Γ are without the shift of the longitudinal modes.", "The sums over the modes are given whether or not the crystal survives to each temperature, and leave out anharmonicity and thermal expansion.", "An instability between the calculated wavevectors could be missed, as could a weak one to a uniform strain.", "The Debye temperature is that of a Debye spectrum with the same mean frequency, and can lie far from the usual one, which rests on the sound waves.", "The dispersion's lines are in the reciprocal axes of the conventional cell, and run from Γ up to the wave that doubles the primitive cell. A point with * is interpolated, which is least sure for the lowest branches, and can make a real mode imaginary. At ζ = 0 the longitudinal modes have their shift for that direction.", "Wavevectors q are in the reciprocal axes of the conventional cell.", "The values leave out spin–orbit coupling.", "The remaining notes are on the crystal's structure and ground state.", "The gap in r²SCAN is typically 20 to 30% too narrow, by our tests."], "values": {"has_imaginary_modes": false, "highest_frequency_cm-1": 1398, "optical_frequencies_at_gamma_cm-1": [154, 154, 178, 209, 209, 215, 215, 260, 266, 313, 313, 337, 400, 400, 448, 624, 624, 642, 642, 714, 742, 957, 978, 1221, 1221, 1248, 1248], "highest_longitudinal_frequency_at_gamma_cm-1": 1398, "frequencies_at_zone_boundary_cm-1": {"q = (0, 1/2, 1)": [63, 95, 107, 153, 177, 188, 209, 214, 216, 260, 273, 279, 351, 355, 359, 366, 381, 429, 602, 627, 629, 674, 726, 729, 962, 969, 1245, 1248, 1257, 1369], "q = (0, 0, 3/2)": [70, 70, 117, 140, 140, 209, 209, 216, 216, 237, 240, 256, 341, 341, 379, 379, 421, 452, 625, 625, 641, 641, 757, 764, 963, 981, 1230, 1230, 1239, 1239], "q = (1/2, 0, 1/2)": [82, 108, 147, 148, 179, 184, 195, 208, 226, 246, 267, 279, 333, 354, 362, 369, 376, 432, 609, 623, 637, 669, 724, 729, 959, 970, 1245, 1249, 1275, 1367]}, "dispersion_cm-1": {"(ζ, 0, 0)": {"ζ = 0": [0, 0, 0, 154, 162, 178, 209, 209, 215, 236, 260, 266, 313, 337, 400, 400, 426, 448, 624, 642, 642, 642, 714, 742, 957, 978, 1221, 1248, 1248, 1398], "ζ = 3/4": [72, 77, 103, 158, 169, 186, 208, 213, 223, 251, 256, 272, 340, 346, 371, 374, 396, 439, 617, 631, 638, 653, 735, 743, 962, 970, 1238, 1242, 1261, 1319], "ζ = 3/2": [63, 95, 107, 153, 177, 188, 209, 214, 216, 260, 273, 279, 351, 355, 359, 366, 381, 429, 602, 627, 629, 674, 726, 729, 962, 969, 1245, 1248, 1257, 1369]}, "(ζ, ζ, 0)": {"ζ = 0": [0, 0, 0, 154, 162, 178, 209, 209, 215, 236, 260, 266, 313, 337, 400, 400, 426, 448, 624, 642, 642, 642, 714, 742, 957, 978, 1221, 1248, 1248, 1398], "ζ = 1/3*": [89, 116, 116, 174, 176, 185, 199, 204, 247, 249, 268, 269, 323, 358, 362, 374, 380, 418, 611, 623, 633, 667, 726, 727, 963, 964, 1246, 1251, 1274, 1367], "ζ = 1/2": [63, 95, 107, 153, 177, 188, 209, 214, 216, 260, 273, 279, 351, 355, 359, 366, 381, 429, 602, 627, 629, 674, 726, 729, 962, 969, 1245, 1248, 1257, 1369]}, "(0, 0, ζ)": {"ζ = 0": [0, 0, 0, 154, 154, 209, 209, 215, 215, 217, 266, 267, 313, 313, 400, 400, 434, 448, 624, 624, 642, 642, 742, 776, 966, 978, 1221, 1221, 1248, 1248], "ζ = 3/4*": [44, 44, 80, 148, 148, 210, 210, 215, 215, 228, 252, 265, 325, 325, 391, 391, 427, 450, 625, 625, 641, 641, 747, 772, 964, 979, 1224, 1224, 1245, 1245], "ζ = 3/2": [70, 70, 117, 140, 140, 209, 209, 216, 216, 237, 240, 256, 341, 341, 379, 379, 421, 452, 625, 625, 641, 641, 757, 764, 963, 981, 1230, 1230, 1239, 1239]}}, "density_of_states": {"bin_width_cm-1": 100, "percent_of_modes": [6, 15, 18, 16, 4, 0, 13, 7, 0, 7, 0, 0, 10, 3]}, "mean_frequency_cm-1": 517, "mean_frequency_by_element_cm-1": {"Ca": 205, "Hf": 153, "B": 900, "O": 502}, "debye_temperature_of_the_mean_frequency_K": 991, "widest_gap_cm-1": 240, "branch_groups": [{"branches": 12, "range_cm-1": [0, 282], "kinetic_energy_percent": {"O": 49, "Ca": 24, "Hf": 22}}, {"branches": 6, "range_cm-1": [313, 452], "kinetic_energy_percent": {"O": 81, "B": 10}}, {"branches": 4, "range_cm-1": [602, 674], "kinetic_energy_percent": {"O": 90}}, {"branches": 2, "range_cm-1": [714, 776], "kinetic_energy_percent": {"B": 72, "O": 28}}, {"branches": 2, "range_cm-1": [957, 981], "kinetic_energy_percent": {"O": 99}}, {"branches": 4, "range_cm-1": [1221, 1398], "kinetic_energy_percent": {"B": 74, "O": 26}}], "zero_point_energy_meV_per_atom": 96.1, "vibrational_free_energy_meV_per_atom": {"50 K": 96, "100 K": 95, "200 K": 87, "298 K": 74, "600 K": 2, "1000 K": -144}, "vibrational_entropy_J_per_K_mol_atoms": {"50 K": 0.9, "100 K": 3.8, "200 K": 10.3, "298 K": 16.0, "600 K": 29.1, "1000 K": 40.5}, "isochoric_heat_capacity_J_per_K_mol_atoms": {"50 K": 2.2, "100 K": 6.5, "200 K": 12.4, "298 K": 16.0, "600 K": 21.2, "1000 K": 23.4}, "isochoric_specific_heat_at_298_K_J_per_g_K": 0.475, "mean_on_site_force_constant_N_per_m": {"Ca": 114, "Hf": 382, "B": 618, "O": 330}, "rms_displacement_along_one_axis_at_298_K_Å": {"Ca": 0.084, "Hf": 0.066, "B": 0.074, "O": 0.086}, "rms_displacement_along_one_axis_at_0_K_Å": {"Ca": 0.048, "Hf": 0.029, "B": 0.052, "O": 0.056}, "rms_displacement_by_axis_at_298_K_Å": {"Ca": {"c": 0.08, "perpendicular to c": 0.086}, "Hf": {"c": 0.071, "perpendicular to c": 0.063}, "B": {"c": 0.082, "perpendicular to c": 0.07}, "O": {"c": 0.098, "perpendicular to c": 0.079}}}, "structure": {"cell": {"a": 4.924, "c": 16.055}, "sites": [["Ca", "3a", 0, 0, 0], ["Hf", "3b", 0, 0, 0.5], ["B", "6c", 0, 0, 0.243], ["O", "18f", 0.0381, 0.4064, 0.9102]], "relaxed_in": "r²SCAN", "starting_structure": "a calculated one, made by putting other elements into a structure from the Materials Project or the Crystallography Open Database and relaxing it with the learned potential PET-OMat"}, "ground_state": {"method": "r²SCAN", "program": "dft", "energy_above_hull_meV_per_atom": 0, "magnetic_order": "none"}, "notes_on_the_results": {"notes": ["The zone's boundary is listed only where a wave doubles the cell. The softest mode there has 57% of its kinetic energy on Hf, 20% on Ca and 20% on O. Ca moves furthest."]}, "run_times": {"this_property": ["r²SCAN single point, 51 runs: from 9 s (10 atoms, 128 k-points) to 52 s (20 atoms, 64 k-points) on 4 vCPUs (AMD EPYC), summing to 26 min.", "r²SCAN single point, 60 runs (40 atoms, 32 k-points): 15 to 29 s each on 16 vCPUs, summing to 22 min.", "r²SCAN DFPT permittivity and Born charges with their ground state (10 atoms, 98 k-points, further k-points of its own for the field's response): 5 s on 16 vCPUs (AMD EPYC).", "phonopy, phonon spectrum and thermal properties from given force constants (10 atoms): 4 s on 4 vCPUs (Intel Xeon).", "phonopy, phonon density of states from given force constants (10 atoms): 3 s on 4 vCPUs (Intel Xeon).", "phonopy, phonon dispersion from given force constants (10 atoms): 1 s on 4 vCPUs (Intel Xeon).", "Together these used 7.5 vCPU-hours."]}}